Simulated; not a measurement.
{"formula": "Tl2U2HfTe6", "space_group": "C2/m", "property": "magnetic ground state among collinear orders", "method": {"name": "r²SCAN+rVV10", "program": "dft", "known_error": "On compounds of Ce, Yb and the actinides in our tests, it told rightly whether a magnet has a net moment or is an antiferromagnet in 29 of 41, and gave moments to 30 of 43 that have no magnetic order. Its competing phases and elements may have used any of our builds. Put on one zero, their energies agreed within 0.13 meV per atom in nine of ten, but about one magnetic run in fifty ended in another state."}, "notes": ["The moments are spins alone, and a site's is that within a sphere whose radius is about 0.4 of its atom's shortest bond.", "A label such as Te1 counts that element's sites, in the structure's order.", "The values with spin–orbit coupling rest on a further run, with no atom moved and the spins started along c. All the others leave it out. A small change in an actinide's spin doesn't show that the coupling matters little.", "The polarisation is averaged over about 0.1 eV.", "A partly filled 5f shell has several states in r²SCAN, and a calculation can end in one that is up to 0.1 eV per atom above the lowest, with another gap and another ranking of the magnetic orders. In our tests, r²SCAN's volumes for metals with moments on uranium ran from 4% too small to 7% too large.", "The moments on uranium are the spins alone, without the orbital moment, which opposes the spin and is usually as large or larger. The real moments on uranium, and their order, may be quite different, and in many such metals they vanish.", "r²SCAN+rVV10 can give a metal moments that are too large, or that the real one lacks, and can choose the wrong order."], "caution": "Some of these results are doubtful; see the notes after them.", "values": {"magnetic_order": "ferromagnetic", "kind_of_order_is_decided_in_this_method": false, "net_moment_μB_per_formula_unit": 6.0, "magnetisation_T": 0.18, "site_moments_μB": {"U": 2.69, "Hf": 0.12, "Te1": -0.03, "Te2": -0.04}, "spin_polarisation_at_fermi_level_percent": 100, "whole_band_gap_of_the_insulating_spin_eV": 1.26, "with_spin_orbit": {"sizes_of_spin_moments_μB": {"U": 2.54}, "net_spin_moment_μB_per_formula_unit": 5.78}, "without_it_on_the_same_k_points": {"sizes_of_spin_moments_μB": {"U": 2.69}, "net_spin_moment_μB_per_formula_unit": 6.0}, "list_of_orders_from_another_structure_or_filling": [{"order": "spins opposed in half of the U–U pairs at 4.32 Å, none at 4.37 Å and half at 8.45 Å", "energy_meV_per_magnetic_atom": -15.8}, {"order": "spins opposed in half of the U–U pairs at 4.32 Å, all at 4.37 Å and half at 8.45 Å", "energy_meV_per_magnetic_atom": -7.8}, {"order": "parallel spins", "energy_meV_per_magnetic_atom": 0}, {"order": "spins opposed in none of the U–U pairs at 4.32 Å, none at 4.37 Å and all at 8.45 Å", "energy_meV_per_magnetic_atom": 0.1}, {"order": "spins opposed in all of the U–U pairs at 4.32 Å, none at 4.37 Å and all at 8.45 Å", "energy_meV_per_magnetic_atom": 17.1}]}, "structure": {"cell": {"a": 7.542, "b": 13.015, "c": 8.495, "beta": 108.09}, "sites": [["Tl", "4g", 0, 0.1732, 0], ["U", "4h", 0, 0.3317, 0.5], ["Hf", "2c", 0, 0, 0.5], ["Te", "4i", 0.2364, 0, 0.2834], ["Te", "8j", 0.2341, 0.1536, 0.7178]], "relaxed_in": "r²SCAN+rVV10", "starting_structure": "a calculated one from the Alexandria database"}, "ground_state": {"method": "r²SCAN+rVV10", "program": "dft", "energy_above_hull_meV_per_atom": 38}, "notes_on_the_results": {"notes": ["By their coarse meshes of k-points, the list's energies can be several meV off.", "The runs in the list of orders had another structure, spin state or filling of the orbitals than the ground state, so their energies don't measure the coupling of its spins.", "The magnetic order is undecided, since an order that lay near or below parallel spins in rougher runs has no final run on this structure. The values are for the lowest that has one.", "This is the lowest state found from 11 collinear starts. The list's distances and energies, per U, are from rougher runs with fewer k-points, on the structure to which parallel spins first relaxed. With the two compared states relaxed and with the full k-points, the best other state lies 13.3 meV per U higher. The gap depends on the magnetic order: on the k-points of the final runs in r²SCAN+rVV10, an order with opposed spins at +13.3 meV per U has a gap of about 0.4 eV, where the given order has none. The list leaves out further states, from +12.3 up.", "Parallel spins gain 28 meV per U by a distortion that changes the crystal's symmetry, to which an opposed order led. Much of that gain may come from another filling of the f orbitals, and not from the atoms' moves.", "Another order, which lay 7.8 meV per U below parallel spins in the rougher runs, has no final run on this state's structure. So their lead may be smaller.", "It is a half-metal, with its gap in the minority spin. DFT can miss strong correlation in the 5f bands of uranium, so the real states at the Fermi level may be quite different.", "The ground state's bands, in r²SCAN+rVV10, touch or overlap only slightly, and that functional can close a real gap.", "Spin–orbit coupling takes the ground state's density of states at the Fermi level from 0.04 to 0.12 per eV per atom."]}}